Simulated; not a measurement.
{"formula": "Sc3AlO6", "space_group": "R-3", "property": "Seebeck coefficient against doping and temperature", "of": {"carriers": "holes"}, "method": {"name": "Boltzmann equation at a constant relaxation time, on r²SCAN's bands with spin–orbit coupling", "program": "The DFT code and BoltzTraP2 26.3.1"}, "notes": ["BoltzTraP2 interpolated the bands from 192 k-points that symmetry leaves distinct, and misses further points near the edges by about 1 meV.", "Each mass is that of one parabolic band with as many holes and the same conductivity or Seebeck coefficient.", "The values without an axis are for grains of all orientations side by side.", "While one sign of carrier conducts, the coefficient depends on how the relaxation time changes with energy, and not on its length. The second set of values has scattering in proportion to the density of states, which in doped crystals missed measurements by more, nearly always falling short, and sometimes had the wrong sign.", "Doping only moves the Fermi level in the static crystal's bands, which is crude at 10²¹ per cm³. Phonon drag and polarons are left out, and whether the crystal can be so doped or so heated isn't calculated.", "The remaining notes are on the crystal's structure and ground state.", "The gap in r²SCAN is typically 20 to 30% too narrow, by our tests."], "caution": "Some of these results are doubtful; see the notes after them.", "values": {"net_doping_per_cm3": [1e+18, 1e+19, 1e+20, 1e+21], "seebeck_coefficient_microvolt_per_K": {"300 K": [735, 537, 340, 154], "600 K": [806, 607, 409, 213], "900 K": [845, 647, 448, 251]}, "seebeck_coefficient_with_scattering_by_density_of_states_microvolt_per_K": {"300 K": [670, 472, 276, 99], "600 K": [766, 567, 370, 179], "900 K": [814, 616, 418, 222]}, "seebeck_coefficient_by_axis_microvolt_per_K": {"a": {"300 K": [737, 539, 342, 157], "600 K": [816, 617, 419, 224], "900 K": [856, 658, 460, 263]}, "c": {"300 K": [733, 535, 338, 151], "600 K": [791, 593, 395, 196], "900 K": [826, 628, 430, 232]}}, "conductivity_over_relaxation_time_1e18_per_ohm_m_s": {"300 K": [0.01, 0.099, 0.98, 8.6], "600 K": [0.0065, 0.065, 0.65, 6.0], "900 K": [0.0049, 0.049, 0.49, 4.6]}, "conductivity_over_relaxation_time_by_axis_1e18_per_ohm_m_s": {"a": {"300 K": [0.0084, 0.084, 0.83, 7.3], "600 K": [0.0058, 0.058, 0.57, 5.4], "900 K": [0.0046, 0.046, 0.46, 4.4]}, "c": {"300 K": [0.013, 0.13, 1.3, 11], "600 K": [0.008, 0.08, 0.79, 7.2], "900 K": [0.0056, 0.056, 0.55, 5.1]}}, "fermi_level_below_the_valence_band_top_eV": {"300 K": [-0.16, -0.1, -0.04, 0.03], "600 K": [-0.38, -0.26, -0.14, -0.02], "900 K": [-0.62, -0.44, -0.27, -0.08]}, "conductivity_mass_in_electron_masses": {"300 K": [2.8, 2.8, 2.9, 3.3], "600 K": [4.3, 4.3, 4.3, 4.7], "900 K": [5.7, 5.7, 5.8, 6.1]}, "seebeck_mass_in_electron_masses": {"300 K": [6.5, 6.5, 6.5, 6.3], "600 K": [5.6, 5.6, 5.6, 5.4], "900 K": [5.1, 5.1, 5.1, 4.9]}, "highest_power_factor_over_relaxation_time_1e10_W_per_m_K2_s": {"300 K": 21, "600 K": 27, "900 K": 29}, "doping_at_that_power_factor_per_cm3": {"300 K": 8e+20, "600 K": 1e+21, "900 K": 1e+21}, "seebeck_coefficient_at_that_power_factor_microvolt_per_K": {"300 K": 174, "600 K": 213, "900 K": 251}, "gap_of_these_bands_eV": 4.98}, "structure": {"cell": {"a": 8.681, "c": 10.098}, "sites": [["Sc", "18f", 0.0423, 0.2679, 0.205], ["Al", "3a", 0, 0, 0], ["Al", "3b", 0, 0, 0.5], ["O", "18f", 0.0269, 0.1846, 0.8843], ["O", "18f", 0.0263, 0.202, 0.4011]], "relaxed_in": "r²SCAN", "starting_structure": "a calculated one from the Alexandria database"}, "ground_state": {"method": "r²SCAN", "program": "dft", "energy_above_hull_meV_per_atom": 0, "magnetic_order": "none"}, "notes_on_the_results": {"notes": ["The bands have a gap of 4.98 eV, against a gap of 4.98 eV without spin–orbit coupling.", "Within 0.3 eV of their top, the valence bands have maxima at the zone-boundary point k = (0.5, 0.5, 0) (3 valleys), at Γ (one valley, 0.05 eV lower), at Γ (one valley, 0.07 eV lower), at a point near k = (0.87, −0.73, 0.15) (6 valleys, 0.14 eV lower) and further off at other points. Here k is in the reciprocal axes of the conventional cell. Valleys with a barrier of under 15 meV between them count as one.", "The highest power factor is sought among the dopings of 10¹⁷ to 10²¹ per cm³ that give the coefficient the carriers' own sign, and leave the Fermi level within 0.5 eV of the gap. At 600 and 900 K it is still rising at one of those limits."], "on_the_method": {"known_error": "In our only tests with gaps over 1 eV in r²SCAN, on three oxides and TiCoSb, whose gaps reach 2.2 eV, it fell short of all 14 measured coefficients, typically by a third."}}, "run_times": {"this_property": ["r²SCAN+SOC single point with band energies, 2 runs (20 atoms, 54 k-points): 22 s (bands at 35 k-points) and 64 s (bands at 193 k-points) on 16 vCPUs (AMD EPYC).", "BoltzTraP2, band interpolation and Boltzmann transport (20 atoms, 22 bands, 192 irreducible k-points): 8 s on 4 vCPUs (AMD EPYC).", "BoltzTraP2, band interpolation and search for valleys (20 atoms, 22 bands, 192 irreducible k-points): 3 s on 4 vCPUs (AMD EPYC).", "Together these used 24 vCPU-minutes."]}}